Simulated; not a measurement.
{"formula": "C24H26Br2Si2", "space_group": "P-1", "property": "electric field gradients and quadrupole couplings", "method": {"name": "r²SCAN+rVV10", "program": "dft", "known_error": "In our tests on 74 crystals, 83 quadrupole couplings of various elements lay typically 10% from the measured ones, and within 25% four times in five, though small ones can be far off."}, "notes": ["The gradients are for atoms at rest. Vzz is the tensor's principal value of largest size. A coupling is the size of eQVzz/h, for the isotope's tabulated quadrupole moment Q (Stone, IAEA, INDC(NDS)-0833, 2021). A site's number counts its element's sites in the structure's order.", "Our tests had no ²H. Where water or a CH₃, NH₃ or NH₄ group turns, a measured coupling is an average, and can be far smaller.", "The remaining notes are on the crystal's structure and ground state.", "In a crystal of molecules, the gap in r²SCAN+rVV10 was typically 35 to 45% narrower than by G₀W₀ in our tests."], "caution": "Some of these results are doubtful; see the notes after them.", "structure": {"cell": {"a": 7.406, "b": 8.981, "c": 9.814, "alpha": 112.52, "beta": 96.25, "gamma": 94.85}, "sites": [["Si", "2i", 0.224, 0.2969, 0.0328], ["C", "2i", 0.0398, 0.993, 0.438], ["C", "2i", 0.0486, 0.1054, 0.708], ["C", "2i", 0.069, 0.2648, 0.159], ["C", "2i", 0.1143, 0.1827, 0.8388], ["C", "2i", 0.2213, 0.0804, 0.4446], ["C", "2i", 0.2688, 0.5163, 0.063], ["C", "2i", 0.2773, 0.2423, 0.5428], ["C", "2i", 0.3391, 1.0005, 0.3465], ["C", "2i", 0.442, 0.213, 0.057], ["C", "2i", 0.4484, 0.3211, 0.5461], ["C", "2i", 0.4353, 0.7639, 0.5481], ["C", "2i", 0.4883, 0.9237, 0.6492], ["H", "2i", 0.0347, 0.1357, 0.1354], ["H", "2i", 0.059, 0.6852, 0.8508], ["H", "2i", 0.1356, 0.325, 0.2752], ["H", "2i", 0.1434, 0.5731, 0.0752], ["H", "2i", 0.1858, 0.309, 0.6153], ["H", "2i", 0.2955, 0.8758, 0.2678], ["H", "2i", 0.3251, 0.5288, 0.9691], ["H", "2i", 0.3675, 0.5849, 0.1641], ["H", "2i", 0.4098, 0.0899, 0.0517], ["H", "2i", 0.3954, 0.9877, 0.7219], ["H", "2i", 0.5247, 0.2856, 0.1658], ["H", "2i", 0.4895, 0.4477, 0.6199], ["H", "2i", 0.4739, 0.7919, 0.029], ["Br", "2i", 0.198, 0.6597, 0.5404]], "relaxed_in": "r²SCAN+rVV10", "starting_structure": "a measured one from the Crystallography Open Database"}, "values": {"sites": {"Si": {"Vzz_1e21_V_per_m2": 3.36, "asymmetry": 0.2}, "C1": {"Vzz_1e21_V_per_m2": 1.49, "asymmetry": 0.85}, "C2": {"Vzz_1e21_V_per_m2": -2.87, "asymmetry": 0.05}, "C3": {"Vzz_1e21_V_per_m2": -0.94, "asymmetry": 0.15}, "C4": {"Vzz_1e21_V_per_m2": -3.47, "asymmetry": 0.26}, "C5": {"Vzz_1e21_V_per_m2": 2.26, "asymmetry": 0.65}, "C6": {"Vzz_1e21_V_per_m2": -0.97, "asymmetry": 0.15}, "C7": {"Vzz_1e21_V_per_m2": 2.93, "asymmetry": 0.07}, "C8": {"Vzz_1e21_V_per_m2": 2.9, "asymmetry": 0.07}, "C9": {"Vzz_1e21_V_per_m2": -0.99, "asymmetry": 0.19}, "C10": {"Vzz_1e21_V_per_m2": 2.41, "asymmetry": 0.22}, "C11": {"Vzz_1e21_V_per_m2": -3.54, "asymmetry": 0.66}, "C12": {"Vzz_1e21_V_per_m2": 2.6, "asymmetry": 0.26}, "H1": {"Vzz_1e21_V_per_m2": 2.83, "asymmetry": 0.03, "isotope": "2H", "quadrupole_coupling_size_MHz": 0.196, "highest_NQR_line_MHz": 0.148}, "H2": {"Vzz_1e21_V_per_m2": 2.87, "asymmetry": 0.02, "isotope": "2H", "quadrupole_coupling_size_MHz": 0.199, "highest_NQR_line_MHz": 0.15}, "H3": {"Vzz_1e21_V_per_m2": 2.83, "asymmetry": 0.02, "isotope": "2H", "quadrupole_coupling_size_MHz": 0.196, "highest_NQR_line_MHz": 0.148}, "H4": {"Vzz_1e21_V_per_m2": 2.85, "asymmetry": 0.03, "isotope": "2H", "quadrupole_coupling_size_MHz": 0.197, "highest_NQR_line_MHz": 0.149}, "H5": {"Vzz_1e21_V_per_m2": 2.87, "asymmetry": 0.07, "isotope": "2H", "quadrupole_coupling_size_MHz": 0.199, "highest_NQR_line_MHz": 0.152}, "H6": {"Vzz_1e21_V_per_m2": 2.85, "asymmetry": 0.07, "isotope": "2H", "quadrupole_coupling_size_MHz": 0.197, "highest_NQR_line_MHz": 0.151}, "H7": {"Vzz_1e21_V_per_m2": 2.88, "asymmetry": 0.03, "isotope": "2H", "quadrupole_coupling_size_MHz": 0.199, "highest_NQR_line_MHz": 0.151}, "H8": {"Vzz_1e21_V_per_m2": 2.84, "asymmetry": 0.02, "isotope": "2H", "quadrupole_coupling_size_MHz": 0.196, "highest_NQR_line_MHz": 0.148}, "H9": {"Vzz_1e21_V_per_m2": 2.86, "asymmetry": 0.02, "isotope": "2H", "quadrupole_coupling_size_MHz": 0.198, "highest_NQR_line_MHz": 0.149}, "H10": {"Vzz_1e21_V_per_m2": 2.83, "asymmetry": 0.07, "isotope": "2H", "quadrupole_coupling_size_MHz": 0.196, "highest_NQR_line_MHz": 0.15}, "H11": {"Vzz_1e21_V_per_m2": 2.85, "asymmetry": 0.03, "isotope": "2H", "quadrupole_coupling_size_MHz": 0.197, "highest_NQR_line_MHz": 0.149}, "H12": {"Vzz_1e21_V_per_m2": 2.91, "asymmetry": 0.06, "isotope": "2H", "quadrupole_coupling_size_MHz": 0.201, "highest_NQR_line_MHz": 0.154}, "H13": {"Vzz_1e21_V_per_m2": 2.88, "asymmetry": 0.03, "isotope": "2H", "quadrupole_coupling_size_MHz": 0.199, "highest_NQR_line_MHz": 0.151}, "Br": {"Vzz_1e21_V_per_m2": 73.5, "asymmetry": 0.13, "Vzz_axis": "towards a neighbouring C", "isotope": "79Br", "quadrupole_coupling_size_MHz": 549, "highest_NQR_line_MHz": 275}}}, "ground_state": {"method": "r²SCAN+rVV10", "program": "dft", "energy_above_hull_meV_per_atom": 214, "magnetic_order": "none"}, "notes_on_the_results": {"notes": ["By Löwdin's projections, Br's p orbital along the axis of Vzz holds 1.21 electrons, and the two across it 1.94 each on average. These counts move charge from anions to cations, so they compare only between sites with like neighbours, and to about 0.03 electron. In our tests such counts followed large changes of a gradient, but not always those of about 10%.", "Where the asymmetry is near 1, Vzz's sign and axis say little."]}, "run_times": {"this_property": ["r²SCAN+rVV10 single point with electric field gradients (54 atoms, 80 k-points): 24 s on 16 vCPUs (AMD EPYC).", "r²SCAN+rVV10 single point (54 atoms, 80 k-points): 34 s on 16 vCPUs (AMD EPYC).", "Together these used 15 vCPU-minutes."]}}